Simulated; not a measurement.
{"formula": "MoAl3", "space_group": "C2/m", "property": "surface energy and work function", "of": {"face": "(3 1 2)", "termination": "MoAl3, with MoAl3 at 2.28 Å beneath it as cut"}, "method": {"name": "r²SCAN on a slab", "program": "our DFT code", "known_error": "In our r²SCAN tests, work functions were 0.2 eV too low on average and up to 0.7 (37 faces of 16 crystals), and five elements' mean surface energies within 21% of measurement; compounds' are untested."}, "notes": ["The surface stress is rough: in our test on one face of a metal, it went from 0.8 to 1.9 N/m with the mesh and the thickness.", "The cut breaks 23.8 Al–Al (2.65 to 3.27 Å) and 21.0 Mo–Al (2.56 to 2.97 Å) bonds per nm², for the two new faces together.", "The slab is bare and stoichiometric. A learned potential (PET-OMat) chose its cut and starting positions, from which r²SCAN relaxed it. A reconstruction may have been missed, and no other thickness was tried.", "The remaining notes are on the crystal's structure and ground state.", "A measured crystal that otherwise matches it is reported with a distortion to a lower symmetry, which the calculated one lacks."], "caution": "The crystal's structure or ground state is in some doubt; see the notes after the results.", "structure": {"cell": {"a": 16.374, "b": 3.585, "c": 8.345, "beta": 102.07}, "sites": [["Mo", "4i", 0.0734, 0, 0.1788], ["Mo", "4i", 0.3048, 0, 0.272], ["Al", "4i", 0.0655, 0, 0.6776], ["Al", "4i", 0.1875, 0, 0.9698], ["Al", "4i", 0.1889, 0, 0.4799], ["Al", "4i", 0.3124, 0, 0.7795], ["Al", "4i", 0.4343, 0, 0.5798], ["Al", "4i", 0.4401, 0, 0.0842]], "relaxed_in": "r²SCAN", "starting_structure": "a measured one from the Crystallography Open Database", "slab": {"atoms": 80, "thickness_A": 11.4, "surface_cell": {"a": 9.8, "b": 11.0, "gamma": 103.0}}}, "values": {"surface_energy_J_per_m2": 1.75, "work_function_eV": 4.41, "tensile_surface_stress_averaged_over_directions_N_per_m": 1.9, "outer_atoms_move_out_from_slab_middle_A": {"Mo": {"least": -0.56, "greatest": -0.09}, "Al": {"least": -0.14, "greatest": 0.22}}}, "ground_state": {"method": "r²SCAN", "program": "our DFT code", "energy_above_hull_meV_per_atom": 0, "magnetic_order": "none"}, "notes_on_the_results": {"notes": ["Relaxing forms new Mo–Mo bonds of 2.55 Å.", "The remaining notes are on the crystal's structure and ground state.", "The crystal's relaxation began in space group Cm with 16 atoms in the primitive cell, and ended within 0.03 Å of the higher symmetry of space group C2/m.", "An estimate puts this formula's other structure higher. It rests on a stored DFT result in VASP's r²SCAN, shifted by a fit to the scale of our DFT code's r²SCAN. Only the shift depends on a structure that a learned potential relaxed.", "The ground state's bands, in r²SCAN, touch or overlap only slightly, and that functional can close a real gap."]}, "run_times": {"this_property": ["The learned potential PET-OMat, first guess at the structure, which DFT may not use (16 atoms): 9 s on 4 vCPUs (AMD EPYC).", "The learned potential PET-OMat, screening and relaxations of candidate slabs, 3 runs (at most 112 atoms): from 45 s (1 face) to 3.5 min (17 faces) on 16 vCPUs (AMD EPYC), summing to 5.0 min.", "Our DFT code, r²SCAN relaxation in a fixed cell, 3 runs (cell with vacuum): from 1.9 min (32 atoms, 55 k-points, 4 steps) to 12 min (80 atoms, 16 k-points, 7 steps) on 16 vCPUs (Intel Xeon), summing to 25 min.", "Our DFT code, r²SCAN single point, 6 runs: from 40 s (16 atoms, 896 k-points) to 4.5 min (80 atoms, 30 k-points, cell with vacuum) on 16 vCPUs, summing to 9.2 min.", "Together these used 11 vCPU-hours.", "These runs were for 3 cuts of its faces together."]}}